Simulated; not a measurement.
{"formula": "K3Ce3CrS8", "space_group": "R-3m", "property": "relaxed structure and formation energy", "method": {"name": "r²SCAN+rVV10", "program": "dft", "known_error": "On compounds with a large volume per atom in our tests, it missed measured formation enthalpies by 0.06 eV per atom and volumes by 1.7% on average. Its competing phases and elements may have used any of our builds. Put on one zero, their energies agreed within 0.13 meV per atom in nine of ten, but about one magnetic run in fifty ended in another state."}, "notes": ["A learned potential took the relaxation's first steps, and DFT finished it. No distortion of lower symmetry was looked for, except any that an order of spins or orbitals brings, so the crystal may be unstable against one.", "The hull is built from a list of measured and predicted phases of these elements, in the same method. Most of those were relaxed by a learned potential and then loosely by DFT, which in a few left the potential's cell as it was.", "In our tests the cohesive energies of 22 transition metals missed by 0.4 eV per atom on average, and a compound carries its elements' errors in proportion.", "The states at the Fermi level are averaged over about 0.1 eV.", "A label such as S1 counts that element's sites, in the structure's order.", "The formation energy is relative to bcc K, fcc Ce, antiferromagnetic bcc Cr and orthorhombic S₈.", "Our list of phases has no other structure of this formula, so none was compared.", "r²SCAN leaves the 4f electron of trivalent Ce at the Fermi level, which can make an insulator a metal. A partly filled 4f shell has several states in r²SCAN, and a calculation can end in one that is up to 0.1 eV per atom above the lowest.", "Without a U, r²SCAN+rVV10 can turn an insulating sulfide or selenide with moments into a metal, as r²SCAN did GaV₄S₈ in our tests, though most such metals had no gap in HSE06 either.", "r²SCAN+rVV10 can give a metal moments that are too large, or that the real one lacks, and can choose the wrong order.", "The moment on Ce is the spin alone, without the orbital moment, which opposes the spin and is usually larger."], "caution": "Some of these results are doubtful; see the notes after them.", "structure": {"cell": {"a": 8.037, "c": 22.111}, "sites": [["K", "9d", 0.5, 0, 0.5], ["Ce", "9e", 0.5, 0, 0], ["Cr", "3a", 0, 0, 0], ["S", "6c", 0, 0, 0.2628], ["S", "18h", 0.151, 0.849, 0.063]], "relaxed_in": "r²SCAN+rVV10", "before_relaxation": {"source": "a calculated one from the Alexandria database", "space_group": "R-3m", "cell": {"a": 8.066, "c": 22.399}, "sites": [["K", "9d", 0.5, 0, 0.5], ["Ce", "9e", 0.5, 0, 0], ["Cr", "3a", 0, 0, 0], ["S", "6c", 0, 0, 0.264], ["S", "18h", 0.1515, 0.8485, 0.0618]]}}, "values": {"formation_energy_eV_per_atom": -1.842, "energy_above_hull_meV_per_atom": 68, "cohesive_energy_eV_per_atom": 4.79, "band_gap_eV": 0.0, "states_at_fermi_level_per_eV_per_atom": 0.87, "unenhanced_sommerfeld_coefficient_mJ_per_K2_per_mol_of_atoms": 2.05, "density_g_per_cm3": 3.41, "volume_Å3_per_atom": 27.49, "magnetic_order": "ferromagnetic", "kind_of_order_is_decided_in_this_method": false, "net_moment_μB_per_formula_unit": 5.0, "dimensions_of_bonding": 3, "is_polar": false, "nearest_neighbours_Å": {"Cr–S": 2.52, "Ce–S": 2.8, "K–S": 3.15}, "neighbours": {"K": "6 S (2 at 3.15 and 4 at 3.19 Å)", "Ce": "6 S (2 at 2.80 and 4 at 2.81 Å) [CeS₆ octahedron, angles 77 to 103°]", "Cr": "6 S at 2.52 Å [CrS₆ octahedron]", "S1": "3 Ce at 2.80 Å and 3 K at 3.15 Å", "S2": "1 Cr at 2.52 Å, 2 Ce at 2.81 Å and 2 K at 3.19 Å"}, "lowest_mixture_of_other_formulas": [{"formula": "KCeS2", "space_group": "R-3m", "share_of_atoms": 0.66, "formation_energy_eV_per_atom": -2.144, "structure_is_from": "the Materials Project"}, {"formula": "KCr3S5", "space_group": "C2/m", "share_of_atoms": 0.2, "formation_energy_eV_per_atom": -1.195, "structure_is_from": "the Materials Project"}, {"formula": "KCe2S6", "space_group": "Immm", "share_of_atoms": 0.114, "formation_energy_eV_per_atom": -1.72, "structure_is_by_analogy": true}, {"formula": "Ce3S5", "space_group": "Pnma", "share_of_atoms": 0.025, "formation_energy_eV_per_atom": -2.321, "structure_is_by_analogy": true}], "energy_above_that_mixture_meV_per_atom": 68}, "notes_on_the_results": {"notes": ["Through its 6 S, Ce shares edges with 4 Ce and 2 Cr. Through its 6 S, Cr shares edges with 6 Ce. That count leaves out K.", "The magnetic order is undecided, since the lowest states are too close to rank with confidence.", "Any gap is under 0.05 eV. Its Fermi level lies about 0.1 eV above a gap of about 1.0 eV, with 2 electrons between them for every 15 atoms, and less than 0.1 eV below a gap of about 0.6 eV, with 1 hole between them for every 15 atoms."]}, "run_times": {"relaxation_and_ground_state": ["The learned potential PET-OMat, first guess at the structure, which DFT may not use (15 atoms): 11 s on 4 vCPUs (AMD EPYC).", "r²SCAN+rVV10 single point (15 atoms, 25 k-points, spin-polarised): 5.2 min on 4 vCPUs (Intel Xeon).", "r²SCAN+rVV10 single point, 13 runs (spin-polarised): from 65 s (15 atoms, 5×5×5 k-mesh, light settings) to 9.9 min (30 atoms, 108 k-points) on 16 vCPUs (Intel Xeon), summing to 51 min.", "r²SCAN+rVV10 relaxation (15 atoms, 100 k-points, spin-polarised, 6 steps): 6.3 min on 16 vCPUs (Intel Xeon).", "r²SCAN+rVV10 single point (15 atoms, 5×5×5 k-mesh, light settings): 18 s on 4 vCPUs (Intel Xeon).", "r²SCAN+rVV10 single point (15 atoms, 4×4×4 k-mesh, spin-polarised, light settings): 19 s on 16 vCPUs (Intel Xeon).", "r²SCAN+rVV10 single point with band energies, 2 runs (15 atoms, 6×6×6 k-mesh, spin-polarised): 3.0 min (bands at 3 k-points) and 3.4 min (bands at 65 k-points) on 16 vCPUs (Intel Xeon).", "Together these used 17 vCPU-hours."]}}